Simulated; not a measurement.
{"material": "amorphous Al₆₄Ti₂₀Si₁₆ oxide", "family": "amorphous high-κ oxides", "design": {"base": "Al", "second": "Si", "second_percent": 16, "third": "Ti", "third_percent": 20, "fourth": null, "fourth_percent": 0, "nitrogen": 0}, "nominal_atomic_percent": {"Al": 23.88, "O": 62.69, "Si": 5.97, "Ti": 7.46}, "method": "One cell of this glass, which learned potentials quenched from the melt and DFT then relaxed. One cell's values scatter about the glass's. Springs kept the hot anions from pairing. So fast a quench leaves more disorder than a real glass has, and the composition may really crystallise or unmix. VASP then calculated the cells in r²SCAN+rVV10 at one k-point, without spin. A cell counts as relaxed if no force is over 0.15 eV/Å. A learned potential proposes how the ions follow a strain or a field, and directions in which it slides are pinned. That can leave one cell's modulus a fifth too high. The moduli are Voigt's averages, an upper bound. Neighbours are counted within 1.32 times the cation's usual distance to its three nearest anions, and their means are over the cations. The mean bond length averages each kind of bond's median. The formation energy is from the elements' crystals and molecules, whose runs had their own cutoff and k-meshes, with no correction. The electrons' responses are plain r²SCAN's. The spectrum is of independent electrons on a finer mesh, with the empty bands raised by HSE06's shift. Tauc's line is fitted where α is 30,000 to 200,000 per cm, and no gap is given where it ends well below the cells' lowest transitions. The index is at 633 nm, from ε∞ in a finite field, with that spectrum's dispersion.", "check_against_measurements": {"summary": "Against measurements on dense films and bulk glasses of oxides and oxynitrides, this method's mean error, and its root-mean-square error in a change, were: density 1% low and 5% (45 cases); Young's modulus 18% low and 21% (29 cases); index 1% high and 3% (34 cases); dielectric constant κ 3% low and 37% (76 cases); Tauc gap 13% low and 23% (31 cases, and 1 with no value). Over amorphous materials of all sorts, they were 1% high and 2% for 50 bond lengths, and 1% high and 13% for 53 coordination numbers. No formation energy or thermal conductivity was compared.", "properties": {"density": {"bar": "met", "least_change_taken_as_resolved": "12%"}, "Young's modulus": {"bar": "missed, with an error in a change of 21% (23% among films), against a bar of 11% and 64% for predicting no change", "least_change_taken_as_resolved": "26%"}, "refractive index": {"bar": "missed, with an error in a change of 4.1% among films, against a bar of 3.5% and 19% for predicting no change", "least_change_taken_as_resolved": "7%"}, "dielectric constant κ": {"bar": "missed, with an error in a change of 37% (45% among films), against a bar of 15% and 90% for predicting no change", "least_change_taken_as_resolved": "57%"}, "Tauc gap": {"bar": "missed, with an error in a change of 23%, against a bar of 9% and 39% for predicting no change", "least_change_taken_as_resolved": "26%"}, "mean bond length": {"bar": "missed, with an error in a change of 2.7% among films, against a bar of 2% and 22% for predicting no change", "least_change_taken_as_resolved": "4%"}, "mean coordination number": {"bar": "missed, with an error in a change of 13% (15% among films), against a bar of 10% and 69% for predicting no change", "least_change_taken_as_resolved": "17%"}}}, "atoms_in_the_cell": {"Al": 24, "O": 64, "Si": 6, "Ti": 8}, "density_g_per_cm3": 3.219, "youngs_modulus_gpa": 141.709, "mean_coordination": 4.684, "mean_bond_length_angstrom": 1.824, "formation_energy_ev_per_atom": -3.163, "static_dielectric_constant": 9.488, "refractive_index": 1.812, "tauc_gap_ev": 4.405, "bulk_modulus_gpa": 104.22, "shear_modulus_gpa": 55.643, "electronic_dielectric_constant": 3.189, "hse06_gap_between_levels_at_gamma_ev": 4.301, "failures": [], "structure_from_the_learned_potential": {"cubic_cell_side_angstrom": 10.48, "positions_angstrom": {"Al": [[5.017, 7.063, 5.409], [1.946, 3.377, 7.312], [10.359, 7.132, 6.06], [4.467, 10.059, 9.927], [0.526, 7.848, 8.528], [8.486, 2.928, 3.643], [2.876, 5.953, 7.499], [4.693, 9.631, 2.946], [10.373, 10.317, 7.187], [5.098, 2.205, 3.46], [7.225, 6.414, 6.763], [7.115, 0.65, 2.391], [9.847, 4.992, 9.611], [3.469, 4.578, 4.605], [5.717, 5.246, 1.99], [3.308, 6.198, 1.882], [7.621, 3.323, 0.553], [8.292, 6.171, 1.337], [2.389, 0.931, 8.462], [9.404, 4.238, 6.469], [9.91, 2.366, 9.113], [10.42, 2.631, 1.468], [6.331, 3.713, 5.352], [2.651, 0.196, 5.134]], "O": [[9.463, 9.024, 0.836], [3.409, 6.448, 4.725], [5.119, 8.466, 4.22], [0.299, 9.656, 9.119], [6.575, 0.125, 7.129], [1.871, 4.691, 8.596], [10.052, 9.355, 3.434], [10.23, 6.652, 9.447], [3.956, 5.837, 9.065], [4.872, 6.548, 1.051], [5.47, 1.187, 9.343], [1.968, 4.202, 3.846], [7.659, 9.885, 9.751], [2.289, 8.152, 8.814], [4.396, 0.258, 5.775], [5.938, 4.018, 0.683], [7.138, 9.487, 1.884], [1.03, 2.079, 8.322], [3.339, 2.188, 7.577], [1.306, 6.777, 7.038], [8.962, 6.031, 6.321], [6.721, 6.229, 8.4], [6.448, 7.933, 6.241], [4.246, 5.048, 2.92], [10.038, 0.428, 5.55], [4.025, 7.312, 6.923], [1.261, 9.62, 1.2], [3.035, 4.575, 6.4], [9.521, 3.973, 8.168], [8.36, 4.94, 0.107], [6.057, 5.52, 5.639], [4.131, 2.047, 1.977], [7.422, 7.398, 0.342], [8.024, 2.401, 9.559], [3.099, 10.395, 3.364], [2.448, 8.828, 5.255], [0.55, 3.65, 6.025], [10.081, 1.141, 0.248], [7.851, 9.573, 4.847], [6.086, 2.701, 6.838], [2.318, 7.528, 2.699], [4.574, 3.192, 4.796], [6.644, 1.743, 1.15], [8.504, 1.05, 3.421], [6.661, 3.036, 3.615], [9.191, 0.948, 7.993], [1.743, 10.384, 7.017], [0.62, 7.146, 4.449], [0.086, 3.562, 10.437], [3.874, 10.174, 8.202], [2.278, 5.518, 0.686], [5.755, 0.507, 3.553], [10.029, 8.546, 7.054], [3.609, 3.421, 10.144], [1.463, 1.846, 1.907], [4.4, 9.846, 1.235], [9.822, 6.77, 1.992], [7.238, 5.69, 2.597], [8.745, 3.106, 1.874], [8.228, 3.603, 5.345], [5.261, 8.512, 9.499], [10.288, 2.886, 3.593], [2.944, 0.71, 10.193], [1.967, 1.788, 4.974]], "Si": [[7.823, 8.93, 0.557], [0.062, 10.084, 0.168], [2.899, 4.832, 9.866], [1.096, 3.063, 4.532], [2.215, 7.485, 4.369], [9.18, 10.36, 4.361]], "Ti": [[4.949, 2.416, 0.356], [6.227, 9.629, 5.555], [2.975, 8.796, 7.352], [4.963, 1.393, 7.241], [7.491, 0.839, 8.693], [5.614, 6.843, 9.696], [0.313, 8.155, 2.337], [2.64, 0.619, 1.637]]}}, "structure_relaxed_by_dft": {"cubic_cell_side_angstrom": 10.467, "positions_angstrom": {"Al": [[5.004, 7.049, 5.393], [1.931, 3.377, 7.317], [10.335, 7.113, 6.073], [4.474, 10.058, 9.893], [0.536, 7.85, 8.52], [8.471, 2.922, 3.64], [2.869, 5.953, 7.503], [4.696, 9.597, 2.92], [10.356, 10.305, 7.194], [5.076, 2.187, 3.468], [7.2, 6.397, 6.764], [7.107, 0.658, 2.385], [9.867, 4.999, 9.621], [3.473, 4.558, 4.625], [5.715, 5.242, 2.005], [3.301, 6.178, 1.913], [7.613, 3.342, 0.544], [8.286, 6.181, 1.335], [2.387, 0.934, 8.441], [9.394, 4.225, 6.475], [9.898, 2.372, 9.123], [10.405, 2.633, 1.496], [6.33, 3.695, 5.355], [2.649, 0.178, 5.097]], "O": [[9.439, 9.027, 0.818], [3.395, 6.429, 4.72], [5.118, 8.436, 4.195], [0.286, 9.658, 9.086], [6.572, 0.144, 7.074], [1.855, 4.687, 8.602], [10.111, 9.388, 3.419], [10.263, 6.663, 9.488], [3.928, 5.846, 9.071], [4.856, 6.537, 1.069], [5.462, 1.199, 9.331], [1.971, 4.196, 3.857], [7.621, 9.881, 9.697], [2.301, 8.191, 8.801], [4.386, 0.255, 5.732], [5.932, 4.033, 0.682], [7.124, 9.49, 1.859], [1.032, 2.081, 8.33], [3.329, 2.19, 7.547], [1.297, 6.77, 7.06], [8.938, 6.015, 6.334], [6.684, 6.192, 8.395], [6.428, 7.923, 6.243], [4.257, 5.025, 2.947], [10.006, 0.434, 5.563], [4.013, 7.296, 6.909], [1.268, 9.599, 1.161], [3.025, 4.57, 6.409], [9.531, 3.981, 8.175], [8.362, 4.951, 0.106], [6.04, 5.503, 5.632], [4.12, 2.044, 1.98], [7.401, 7.395, 0.332], [8.011, 2.417, 9.545], [3.097, 10.344, 3.336], [2.446, 8.81, 5.259], [0.548, 3.623, 6.022], [10.054, 1.148, 0.249], [7.862, 9.507, 4.808], [6.12, 2.707, 6.863], [2.306, 7.517, 2.701], [4.562, 3.154, 4.83], [6.624, 1.753, 1.151], [8.49, 1.045, 3.424], [6.641, 3.017, 3.625], [9.182, 0.965, 7.99], [1.744, 10.371, 7.011], [0.612, 7.123, 4.473], [0.096, 3.566, 10.452], [3.915, 10.189, 8.153], [2.274, 5.492, 0.721], [5.745, 0.491, 3.542], [10.005, 8.534, 7.05], [3.607, 3.407, 10.125], [1.456, 1.817, 1.899], [4.4, 9.844, 1.212], [9.811, 6.776, 1.993], [7.239, 5.689, 2.599], [8.717, 3.096, 1.872], [8.227, 3.587, 5.342], [5.236, 8.493, 9.482], [10.277, 2.885, 3.568], [2.936, 0.689, 10.156], [1.95, 1.755, 4.936]], "Si": [[7.8, 8.935, 0.524], [0.055, 10.082, 0.151], [2.883, 4.821, 9.873], [1.093, 3.045, 4.521], [2.199, 7.466, 4.374], [9.179, 10.337, 4.353]], "Ti": [[4.954, 2.417, 0.365], [6.229, 9.608, 5.522], [3.002, 8.806, 7.334], [4.948, 1.411, 7.179], [7.473, 0.875, 8.653], [5.592, 6.824, 9.695], [0.323, 8.162, 2.302], [2.639, 0.6, 1.617]]}}, "run_times": ["melt and quench on the learned potential PET-MAD-S 1.6 (with VASP's single points, to correct its pressure), 6 runs (99 to 102 atoms): 3,537 to 7,525 s each on 4 vCPUs (AMD EPYC, Intel Xeon).", "r²SCAN+rVV10 relaxation in VASP, 6 runs (99 to 102 atoms): 273 to 1,235 s each on 16 vCPUs (AMD EPYC, Intel Xeon).", "r²SCAN response to a field in VASP, 4 runs (99 to 102 atoms): 987 to 1,408 s each on 16 vCPUs (AMD EPYC).", "r²SCAN+rVV10 force constants in VASP, 4 runs (99 to 102 atoms): 800 to 882 s each on 16 vCPUs (AMD EPYC).", "r²SCAN+rVV10 elastic constants in VASP, 6 runs (99 to 102 atoms): 700 to 1,340 s each on 16 vCPUs (AMD EPYC, Intel Xeon).", "HSE06 levels in VASP, 4 runs (99 to 102 atoms): 145 to 202 s each on 16 vCPUs (AMD EPYC, Intel Xeon).", "r²SCAN optical spectrum in VASP, 4 runs (99 to 102 atoms): 495 to 1,287 s each on 16 vCPUs (AMD EPYC)."]}